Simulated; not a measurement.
{"formula": "VFe4Pt", "space_group": "F-43m", "property": "plasma frequency and Fermi velocity", "method": {"name": "r²SCAN", "program": "The DFT code and BoltzTraP2 26.3.1", "known_error": "In our tests on 28 metals, its plasma frequencies missed the measured ones by 13% in the median and were mostly too high, most of all in the magnets Fe and FeSn, at 1.7 and 2.6 times the measured."}, "notes": ["BoltzTraP2 interpolated the bands from 104 irreducible k-points. The sums over the Fermi surface are at 300 K, without spin–orbit coupling. The plasma frequency is Drude's, unscreened. All electrons are taken to have one mean free path λ, which isn't calculated. Correlations that make electrons heavier are left out.", "These are the figures of the magnetic order that is given, and can change much with that order.", "The remaining notes are on the crystal's structure and ground state.", "r²SCAN puts the magnetic metals Cr, Fe and Co too low in energy beside many of their compounds, so one that has been made can seem unstable, most of all where that element is among its competing phases.", "r²SCAN can give a metal moments that are too large, or that the real one lacks, and can choose the wrong order."], "values": {"plasma_frequency_eV": 3.57, "rms_fermi_velocity_1e5_m_per_s": 3.29, "resistivity_times_mean_free_path_1e-16_ohm_m2": 14.5, "spin_polarisation_of_current_percent": 26}, "structure": {"cell": {"a": 6.747}, "sites": [["V", "4a", 0, 0, 0], ["Fe", "16e", 0.6256, 0.6256, 0.6256], ["Pt", "4c", 0.25, 0.25, 0.25]], "relaxed_in": "r²SCAN", "starting_structure": "a calculated one from the Alexandria database"}, "ground_state": {"method": "r²SCAN", "program": "dft", "energy_above_hull_meV_per_atom": 82, "magnetic_order": "ferrimagnetic"}, "notes_on_the_results": {"notes": ["The mean plasma frequency is 2.83 eV for the majority spin and 2.17 eV for the minority spin, which add in squares. In these sums the two spins have 0.14 and 0.44 states per eV and atom, with root-mean-square velocities of 5.34 and 2.30 × 10⁵ m/s. With one relaxation time, the current's spin polarisation is 26%, in favour of the majority spin."]}, "run_times": {"this_property": ["r²SCAN single point with band energies, 2 runs (6 atoms, 11×11×11 k-mesh, spin-polarised): 25 s (bands at 45 k-points) and 33 s (bands at 104 k-points) on 4 vCPUs (AMD EPYC).", "r²SCAN single point with band energies (6 atoms, 11×11×11 k-mesh, bands at 320 k-points, spin-polarised): 22 s on 16 vCPUs (AMD EPYC).", "BoltzTraP2, band interpolation and Boltzmann transport, 2 runs (6 atoms, 12 bands): 13 s (104 irreducible k-points) and 16 s (45 irreducible k-points) on 4 vCPUs (AMD EPYC).", "Together these used 12 vCPU-minutes."]}}